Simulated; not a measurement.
{"formula": "GeWF6", "space_group": "R-3", "property": "infrared spectrum", "method": {"name": "r²SCAN+U (U = 3 eV on W), from the harmonic vibrations at Γ and the Born charges, with those charges from Berry phases, and with the electronic permittivity in HSE06", "program": "dft", "known_error": "In our tests of r²SCAN on 200 measured infrared and Raman lines of 41 crystals, half of the frequencies were within 1.6% and nine in ten within 7%, soft ones worst, but no intensity was compared with a measurement; none of those tests was on a magnet."}, "notes": ["In our tests HSE06's electronic permittivity was 5% below the measured one in MnO, and 7 to 25% below PBEsol+U's in four oxides.", "By symmetry, the optical modes are 3Ag + 3Eg, seen in Raman spectra alone; and 4Au + 4Eu, seen in infrared spectra alone.", "Only a few kinds of bond are examined in naming a mode's motion, so it may also stretch others.", "The lines are at their harmonic, transverse frequencies, and a negative one is imaginary. Stability away from Γ wasn't calculated. Intensities are areas, averaged over directions and for a mole of the formula as it's written. A relative one has the largest as 100, and is null where symmetry forbids the line. Brackets give the direction of the field that is absorbed. Only the main shares of the kinetic energy are given.", "The values leave out spin–orbit coupling.", "The remaining notes are on the crystal's structure and ground state.", "The gap in r²SCAN+U may be too narrow, but a U on Mo or W can also open a gap in a crystal that is really a metal.", "The magnetic orders were compared without spin–orbit coupling, which is strong on W, and can change which is lowest.", "r²SCAN+U can choose the wrong magnetic order, or give one to a crystal that really has none."], "caution": "Some of these results are doubtful; see the notes after them.", "structure": {"cell": {"a": 5.228, "c": 15.26}, "sites": [["Ge", "3a", 0, 0, 0], ["W", "3b", 0, 0, 0.5], ["F", "18f", 0.0262, 0.37, 0.2451]], "relaxed_in": "r²SCAN+U (U = 3 eV on W)", "starting_structure": "a calculated one from the Alexandria database"}, "values": {"infrared_active_lines": 8, "strongest_line_cm-1": 417, "its_intensity_km_per_mol": 1310, "total_intensity_km_per_mol": 3974, "highest_polar_longitudinal_frequency_cm-1": 601, "lines": [{"frequency_cm-1": -21, "symmetry": "Eg", "relative_intensity": null, "raman_active": true, "kinetic_energy": "F 100%", "motion": "bends WF₆ groups"}, {"frequency_cm-1": 79, "symmetry": "Eu (⊥ c)", "relative_intensity": 35, "raman_active": false, "kinetic_energy": "Ge 47%, F 43%"}, {"frequency_cm-1": 86, "symmetry": "Au (∥ c)", "relative_intensity": 58, "raman_active": false, "kinetic_energy": "Ge 66%, F 32%"}, {"frequency_cm-1": 99, "symmetry": "Eg", "relative_intensity": null, "raman_active": true, "kinetic_energy": "F 100%", "motion": "turns WF₆ groups"}, {"frequency_cm-1": 116, "symmetry": "Eu (⊥ c)", "relative_intensity": 25, "raman_active": false, "kinetic_energy": "F 68%, Ge 29%", "motion": "bends WF₆ groups"}, {"frequency_cm-1": 164, "symmetry": "Au (∥ c)", "relative_intensity": 2, "raman_active": false, "kinetic_energy": "F 91%", "motion": "bends WF₆ groups"}, {"frequency_cm-1": 181, "symmetry": "Ag", "relative_intensity": null, "raman_active": true, "kinetic_energy": "F 100%", "motion": "turns WF₆ groups"}, {"frequency_cm-1": 198, "symmetry": "Au (∥ c)", "relative_intensity": 3, "raman_active": false, "kinetic_energy": "F 73%, W 25%", "motion": "bends WF₆ groups"}, {"frequency_cm-1": 201, "symmetry": "Eu (⊥ c)", "relative_intensity": 24, "raman_active": false, "kinetic_energy": "F 83%, W 16%", "motion": "bends WF₆ groups"}, {"frequency_cm-1": 231, "symmetry": "Ag", "relative_intensity": null, "raman_active": true, "kinetic_energy": "F 100%", "motion": "bends WF₆ groups"}, {"frequency_cm-1": 333, "symmetry": "Eg", "relative_intensity": null, "raman_active": true, "kinetic_energy": "F 100%", "motion": "stretches W–F antisymmetrically"}, {"frequency_cm-1": 417, "symmetry": "Eu (⊥ c)", "relative_intensity": 100, "raman_active": false, "kinetic_energy": "F 75%, W 22%", "motion": "stretches W–F antisymmetrically"}, {"frequency_cm-1": 446, "symmetry": "Au (∥ c)", "relative_intensity": 57, "raman_active": false, "kinetic_energy": "F 74%, W 22%", "motion": "stretches W–F antisymmetrically"}, {"frequency_cm-1": 607, "symmetry": "Ag", "relative_intensity": null, "raman_active": true, "kinetic_energy": "F 100%", "motion": "stretches W–F symmetrically"}]}, "ground_state": {"method": "r²SCAN+U", "program": "dft", "energy_above_hull_meV_per_atom": 64, "magnetic_order": "antiferromagnetic", "kind_of_order_is_decided_in_this_method": false}, "notes_on_the_results": {"notes": ["The Born charges, as means over directions and each element's atoms, are 3.56 for Ge, 4.73 for W and −1.38 for F. A line's dipole needn't follow from the mean Born charges, since their principal values run from −3.07 to −0.49 for F.", "The lowest vibration at Γ, at 21i cm⁻¹, is too near zero to tell whether the crystal would distort.", "The remaining notes are on the crystal's structure and ground state.", "The magnetic order is undecided, since the lowest states are too close to rank with confidence.", "The gap depends on the order: in r²SCAN+U and on the same k-points, another state, with a net moment of 2.0 μB per formula unit, has a gap that is 0.28 eV narrower."]}, "run_times": {"this_property": ["r²SCAN+U finite-difference Γ-point phonons with their ground state (16 atoms, 64 k-points, spin-polarised): 7.6 min on 16 vCPUs (Intel Xeon).", "r²SCAN+U single point with Berry-phase polarisation, 9 runs (16 atoms, 6×6×6 k-mesh, spin-polarised): 19 to 94 s each on 16 vCPUs, summing to 9.4 min.", "HSE06 single point (16 atoms, 25 k-points, spin-polarised): 84 s on 16 vCPUs (Intel Xeon).", "HSE06 DFPT permittivity and Born charges with their ground state (16 atoms, 25 k-points, spin-polarised): 17 min on 32 vCPUs (Intel Xeon).", "Together these used 14 vCPU-hours."]}}